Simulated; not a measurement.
{"series": "WCl5* → WCl4* + Cl*, on the clean faces of conductors", "what_changes": "the face", "about": "These values are gathered from the members' own records, and the series may have further members that aren't given here. A pair of members is compared in the methods that have both. The methods disagree on it if two put it in opposite orders, each by more than any stated margin, and it's otherwise too close to tell if one is within that margin. Signs are counted likewise. A percentage is null where the mean size is within the margin. Agreement between methods doesn't show that they're right.", "quantities": [{"quantity": "the barrier, as the rise from the reactants to the highest of them, the top and the products, in eV", "methods_and_checks": ["Plane-wave PAW DFT. rev-vdW-DF2 made the structures and vibrations, from starts that learned potentials proposed, and r²SCAN+rVV10, optB88-vdW and RPBE are single points on those structures. optB88-vdW is close kin to rev-vdW-DF2, so their agreement shows little, and RPBE has no dispersion, so it binds large fragments too weakly. A star marks what is adsorbed. Each fragment is alone in its cell on a clean face, where a film that grows is crowded and rough. Energies are electronic, with no zero-point energy unless they say so. Against 15 barriers of small molecules on Ru, Rh, Ir and NiAl, derived from measurements (three are those of functionals that match molecular beams, one of them RPBE), the mean absolute error was 0.41 eV (46% of the mean size) in rev-vdW-DF2, 0.50 (55%) in r²SCAN+rVV10, 0.35 (39%) in optB88-vdW and 0.16 (18%) in RPBE. On average rev-vdW-DF2 put the 7 from the gas 0.56 eV (77%) too low, the 5 splittings on the surface 0.29 eV (31%) too low and the 3 recombinations 0.28 eV (22%) too high. In rev-vdW-DF2, 29 differences between them of over 0.2 eV (0.87 on average) were 58% off, and 86% had the right sign. So rev-vdW-DF2 missed our pass mark (0.2 eV and 25%, with differences under 50% off and 85% right in sign). RPBE met it. Trends between faces are barely tested. No measured case had a halogen, a precursor or a large ligand, or was on Mo or a silicide. In all 26 whole reactions that were checked against tabulated enthalpies (of metal halides, carbonyls and RuO₄), all four methods put the way from the gaseous precursor to the film too far uphill, by a mean 1.6 to 1.9 eV a molecule (47% to 57% of the mean size). Their spread doesn't show this error, and how it's shared among the steps is unknown."], "members": [{"member": "W(110)", "note": "On PET-MAD the molecule broke as it landed in 60 of 112 tries, so it probably also has a faster way to split than this one.", "rev-vdW-DF2": 0.1, "r²SCAN+rVV10": 0.07, "optB88-vdW": 0.11, "RPBE": 0.13}, {"member": "tetragonal WSi₂(112)", "note": "Further bonds part past its top.", "rev-vdW-DF2": 0.1, "r²SCAN+rVV10": 0.07, "optB88-vdW": 0.08, "RPBE": 0.0}], "agreement": {"margin": 0.05, "all methods but RPBE": {"on_each_member's_sign": {"agree": 2, "disagree": 0}, "on_each_pair's_order": {"agree": 0, "disagree": 0, "too_close_to_tell": 1}}, "all methods": {"on_each_member's_sign": {"agree": 1, "disagree": 0, "too_close_to_tell": 1}, "on_each_pair's_order": {"agree": 0, "disagree": 0, "too_close_to_tell": 1}}, "r²SCAN+rVV10 against rev-vdW-DF2": {"on_each_member's_sign": {"agree": 2, "disagree": 0}, "on_each_pair's_order": {"agree": 0, "disagree": 0, "too_close_to_tell": 1}, "mean_difference": -0.03, "mean_absolute_difference_as_percent_of_the_mean_size": 30.0, "mean_absolute_difference_in_changes_between_members_as_percent_of_their_mean_size": null}, "optB88-vdW against rev-vdW-DF2": {"on_each_member's_sign": {"agree": 2, "disagree": 0}, "on_each_pair's_order": {"agree": 0, "disagree": 0, "too_close_to_tell": 1}, "mean_difference": -0.005, "mean_absolute_difference_as_percent_of_the_mean_size": 15.0, "mean_absolute_difference_in_changes_between_members_as_percent_of_their_mean_size": null}, "RPBE against rev-vdW-DF2": {"on_each_member's_sign": {"agree": 1, "disagree": 0, "too_close_to_tell": 1}, "on_each_pair's_order": {"agree": 0, "disagree": 0, "too_close_to_tell": 1}, "mean_difference": -0.035, "mean_absolute_difference_as_percent_of_the_mean_size": 65.0, "mean_absolute_difference_in_changes_between_members_as_percent_of_their_mean_size": null}}}]}